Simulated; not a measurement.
{"formula": "Zr3Fe", "space_group": "Immm", "property": "magnetic ground state among collinear orders", "method": {"name": "r²SCAN", "program": "dft", "known_error": "On metals of V to Ni other than oxides and halides in our tests, it told rightly whether a magnet has a net moment or is an antiferromagnet in 82 of 96, made strong magnets' net moments 14% too large on average, and gave moments to 13 of 22 that have no magnetic order. Its competing phases and elements may have used any of our builds. Put on one zero, their energies agreed within 0.13 meV per atom in nine of ten, but about one magnetic run in fifty ended in another state."}, "notes": ["The moments are spins alone, and a site's is that within a sphere whose radius is about 0.4 of its atom's shortest bond.", "A label such as Zr1 counts that element's sites, in the structure's order.", "r²SCAN puts the magnetic metals Cr, Fe and Co too low in energy beside many of their compounds, so one that has been made can seem unstable, most of all where that element is among its competing phases.", "Plain r²SCAN's moments in the antiferromagnetic metals that we tested were about right where the measured ones are large, but 1 to 2 μB too high where those are about 2 μB or less. Plain r²SCAN also gives moments, small or large, to many metals that have no magnetic order."], "caution": "Some of these results are doubtful; see the notes after them.", "structure": {"cell": {"a": 3.334, "b": 4.864, "c": 9.847}, "sites": [["Zr", "2a", 0, 0, 0], ["Zr", "4j", 0.5, 0, 0.2905], ["Fe", "2c", 0.5, 0.5, 0]], "relaxed_in": "r²SCAN", "starting_structure": "a guess, made by putting other elements into a known structure and scaling its cell"}, "values": {"magnetic_order": "antiferromagnetic", "kind_of_order_is_decided_in_this_method": true, "net_moment_μB_per_formula_unit": 0.0, "site_moments_μB": {"Zr1": [0.35, -0.35], "Zr2": [0.15, -0.15], "Fe": [1.69, -1.69]}, "list_of_orders": [{"order": "the ground state's order (spins opposed in none of the Fe–Fe pairs at 3.33 Å, none at 4.89 Å and all at 5.73 Å)", "energy_meV_per_magnetic_atom": -37}, {"order": "spins opposed in none of the Fe–Fe pairs at 3.33 Å, all at 4.89 Å and half at 5.73 Å", "energy_meV_per_magnetic_atom": -1.9}, {"order": "parallel spins on Fe", "energy_meV_per_magnetic_atom": 0}, {"order": "spins opposed in half of the Fe–Fe pairs at 3.33 Å, none at 4.89 Å and 3/4 at 5.73 Å", "energy_meV_per_magnetic_atom": 40}, {"order": "spins opposed in all of the Fe–Fe pairs at 3.33 Å, none at 4.89 Å and half at 5.73 Å", "energy_meV_per_magnetic_atom": 80}]}, "ground_state": {"method": "r²SCAN", "program": "dft", "energy_above_hull_meV_per_atom": 114}, "notes_on_the_results": {"notes": ["By their coarse meshes of k-points, the list's energies can be several meV off.", "Another structure of this formula, a measured one (COD 1527778) in space group Cmcm, lies 34 meV per atom below the crystal.", "Spins are parallel out to 4.86 Å, and opposed in all of the Fe–Fe pairs at 5.74 Å and in none at 5.90 Å. The spins form alternating (001) layers, 4.9 Å apart.", "This is the lowest state found from 14 collinear starts. The list's distances and energies, per Fe, are from rougher runs with fewer k-points, on the structure relaxed from parallel spins. With the two compared states relaxed and with the full k-points, this state lies 41 meV per Fe below the state whose large Fe spins are parallel. The list leaves out further states, from +62 up."]}}